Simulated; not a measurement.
{"formula": "PbCoBr4", "space_group": "Cmcm", "property": "magnetic ground state among collinear orders", "method": {"name": "r²SCAN+U+rVV10 (U = 2.3 eV on Co)", "program": "dft", "known_error": "On oxides and halides with a U in our tests, it told rightly whether a magnet has a net moment or is an antiferromagnet in 158 of 184, missed measured ordered moments by 0.3 μB on average, and gave an order to 10 of 11 that really have none. Its competing phases and elements may have used any of our builds. Put on one zero, their energies agreed within 0.13 meV per atom in nine of ten, but about one magnetic run in fifty ended in another state."}, "notes": ["The moments are spins alone, and a site's is that within a sphere whose radius is about 0.4 of its atom's shortest bond.", "A label such as Br1 counts that element's sites, in the structure's order.", "The values with spin–orbit coupling rest on a further run, with no atom moved and the spins started along c. All the others leave it out.", "In our tests on five chlorides and bromides, the gap in r²SCAN with a U was up to 1.5 eV too narrow.", "With spin–orbit coupling a gap in r²SCAN+U+rVV10 is usually too narrow, so it needn't be nearer the real one than the gap without."], "caution": "Some of these results are doubtful; see the notes after them.", "structure": {"cell": {"a": 7.91, "b": 10.467, "c": 9.4}, "sites": [["Pb", "4a", 0, 0, 0], ["Co", "4c", 0, 0.3811, 0.25], ["Br", "8f", 0, 0.2849, 0.0189], ["Br", "8g", 0.2531, 0.5167, 0.25]], "relaxed_in": "r²SCAN+U+rVV10 (U = 2.3 eV on Co)", "starting_structure": "a calculated one from the Alexandria database"}, "values": {"magnetic_order": "antiferromagnetic", "kind_of_order_is_decided_in_this_method": true, "net_moment_μB_per_formula_unit": 0.0, "site_moments_μB": {"Co": [2.6, -2.6], "Br1": [0.03, -0.03], "Br2": [0.03, -0.03]}, "with_spin_orbit": {"sizes_of_spin_moments_μB": {"Co": 2.6}}, "without_it_on_the_same_k_points": {"sizes_of_spin_moments_μB": {"Co": 2.6}}, "list_of_orders": [{"order": "the ground state's order (spins opposed in none of the Co–Co pairs at 5.32 Å and half at 6.56 Å)", "energy_meV_per_magnetic_atom": -1.7}, {"order": "spins opposed in half of the Co–Co pairs at 5.32 Å and half at 6.56 Å", "energy_meV_per_magnetic_atom": -1.3}, {"order": "spins opposed in all of the Co–Co pairs at 5.32 Å and none at 6.56 Å", "energy_meV_per_magnetic_atom": -1.3}, {"order": "spins opposed in all of the Co–Co pairs at 5.32 Å and all at 6.56 Å", "energy_meV_per_magnetic_atom": -1.1}, {"order": "parallel spins", "energy_meV_per_magnetic_atom": 0}]}, "ground_state": {"method": "r²SCAN+U+rVV10", "program": "dft", "energy_above_hull_meV_per_atom": 80}, "notes_on_the_results": {"notes": ["By their coarse meshes of k-points, the list's energies can be several meV off.", "Spins are parallel out to 5.32 Å, and opposed in half of the Co–Co pairs at 6.56 Å and in half at 6.73 Å. The spins form (110) layers 1.5 to 4.8 Å apart, two up and two down.", "This is the lowest state found from 15 collinear starts. The list's distances and energies, per Co, are from rougher runs with fewer k-points, on the structure relaxed from parallel spins. With the full k-points, and relaxed only where that promised a gain, this state lies 1.7 meV per Co below parallel spins. Relaxing this order promised next to no gain, so its structure is the one to which the parallel start relaxed. The list leaves out further states, from −1.0 up.", "The electrons with a U may settle in several states, and this is the lowest that a search found in this cell."]}}